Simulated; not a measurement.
{"formula": "MnSc2TiO6", "space_group": "P2_1/c", "property": "refractive index and optical absorption", "method": {"name": "r²SCAN+U by independent particles, moved to HSE06's gap, without excitons, local fields, phonons or spin–orbit coupling", "program": "dft", "known_error": "We have no test on magnets, and in our tests on 54 other crystals with direct gaps over 1.2 eV, it missed the refractive index measured below the gap by 3% on average."}, "notes": ["In a magnet one shift for all transitions is crude, and those within an ion's own shell, which colour many such crystals, are missing.", "The onsets share the error of HSE06's gap. In our tests on 44 magnetic insulators of 3d metals, HSE06 missed the measured gap, mostly an edge of absorption, by 0.7 eV on average, and was usually too wide.", "The remaining notes are on the crystal's structure and ground state.", "In our tests on oxides of divalent Mn or Ni, the gap in r²SCAN with a U was mostly too narrow, by up to 1.8 eV.", "r²SCAN+U can choose the wrong magnetic order, or give one to a crystal that really has none."], "structure": {"cell": {"a": 5.129, "b": 5.426, "c": 9.223, "beta": 122.31}, "sites": [["Mn", "2a", 0, 0, 0], ["Sc", "4e", 0.2103, 0.0557, 0.7287], ["Ti", "2d", 0.5, 0, 0.5], ["O", "4e", 0.1364, 0.1745, 0.4507], ["O", "4e", 0.2236, 0.7068, 0.3977], ["O", "4e", 0.4213, 0.0921, 0.2724]], "relaxed_in": "r²SCAN+U (U = 1.7 eV on Mn and 1.4 eV on Ti)", "starting_structure": "a calculated one from the Open Quantum Materials Database"}, "values": {"refractive_index_at_long_wavelengths": 2.22, "electronic_permittivity": 4.91, "refractive_index_at_589_nm": 2.32, "refractive_index_at_589_nm_by_polarisation": {"nearly perpendicular to the ab plane": 2.22, "at 8° from a": 2.35, "along b": 2.38}, "birefringence_at_long_wavelengths": 0.114, "birefringence_at_589_nm": 0.164, "abbe_number": 13, "onset_of_direct_absorption_at_1_per_μm_eV": 3.04, "onset_above_band_gap_eV": 0.04, "onset_of_direct_absorption_at_10_per_μm_eV": 3.14, "direct_absorption_at_589_nm_per_μm": 0, "efficiency_of_an_ideal_solar_cell_0.5_μm_thick_by_direct_absorption_percent": 3.8}, "ground_state": {"method": "r²SCAN+U", "program": "dft", "energy_above_hull_meV_per_atom": 74, "magnetic_order": "antiferromagnetic"}, "notes_on_the_results": {"notes": ["Every transition is moved up by 0.98 eV, which makes the least direct gap 3.03 eV, as in HSE06. The band gap in HSE06 is 3.00 eV, and without phonons nothing is absorbed between the two.", "The transition across r²SCAN+U's least direct gap is weak: its Kane energy 2|p|²/m is 0.25 eV, as a mean over polarisations. That is summed over the 2 transitions within about 0.03 eV of the lowest. The first transition at that point whose mean Kane energy is 1 eV or more lies 2.92 eV higher.", "The polarisations' onsets lie close together: their spread, from where one reaches 1 per μm to where all do, is 0.08 eV.", "Up to 10 eV, the mean ε₂, smoothed by 0.1 eV, has peaks of 3.0 at 3.4 eV, 1.3 at 4.3 eV and 6.7 at 8.9 eV.", "Sunlight (AM1.5G) offers 1.9 mA/cm² above the band gap of 3.00 eV, of which a film 500 nm thick on a mirror, with no reflection at its front, absorbs 1.5. With only the radiative loss of a perfect absorber with that gap, a film's efficiency would be 3.8%."]}, "run_times": {"this_property": ["HSE06 single point with band energies (40 atoms, 16 k-points, bands at 1 k-point, spin-polarised): 75 s on 16 vCPUs (AMD EPYC).", "r²SCAN+U single point with independent-particle optics (40 atoms, 96 k-points, 352 bands, k·p interpolation between the k-points, spin-polarised): 9.2 min on 16 vCPUs (Intel Xeon).", "r²SCAN+U single point with independent-particle optics (40 atoms, 96 k-points, 1 k-point for the optics, 133 empty bands, spin-polarised): 69 s on 16 vCPUs (AMD EPYC).", "Together these used 3.1 vCPU-hours."]}}